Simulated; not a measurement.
{"formula": "ScGaTe3", "space_group": "Pnma", "property": "dielectric response", "method": {"name": "r²SCAN perturbation theory for the field, and r²SCAN+rVV10 finite displacements for the vibrations, at 0 K", "program": "dft", "known_error": "In our tests against measurements, in r²SCAN, electronic permittivities over 5, in transition metals' compounds, were typically 16% too high (12 crystals), and static ones under 20 in those compounds were 13% off (10, mostly measured at room temperature)."}, "notes": ["In our tests on crystals that have gaps under 1.5 eV and no Pb or Bi, the electronic permittivity was up to 40% off.", "The indices and the reflectance, at normal incidence, hold well below the gap and above the vibrations, and the polarisability is by Clausius and Mossotti's relation. A single permittivity is a mean over directions, and the single index and the reflectance follow from the mean electronic permittivity. The principal indices are listed lowest first, and the birefringence is their spread.", "Tensors have x along a and y in the plane of a and b, and a Born tensor is that of the atom at its site's listed position, with a row for each direction of the field. An element's sites are numbered in the structure's order.", "The listed frequencies are harmonic, at Γ and transverse, with each degenerate set given once. Stability away from Γ wasn't calculated.", "The values leave out spin–orbit coupling.", "The remaining notes are on the crystal's structure and ground state.", "Without spin–orbit coupling, a narrow gap in r²SCAN+rVV10 of a compound of Sb, Te, Hg or Tl can be too wide as well as too narrow.", "With spin–orbit coupling a gap in r²SCAN+rVV10 is usually too narrow, so it needn't be nearer the real one than the gap without."], "caution": "Some of these results are doubtful; see the notes after them.", "values": {"static_permittivity": 13.5, "electronic_permittivity": 9.21, "ionic_permittivity": 4.32, "refractive_index": 3.03, "principal_refractive_indices": [2.924, 2.995, 3.179], "birefringence": 0.255, "reflectance_below_the_gap": 0.254, "electronic_polarisability_Å3_per_formula_unit": 27.6, "static_permittivity_tensor": [[11.8, 0, 0], [0, 16.6, 0], [0, 0, 12.2]], "electronic_permittivity_tensor": [[8.97, 0, 0], [0, 10.1, 0], [0, 0, 8.55]], "born_charges_e": [{"site": "Sc", "mean": 3.36, "tensor": [[2.45, 0, 1.23], [0, 4.45, 0], [1.11, 0, 3.16]]}, {"site": "Ga", "mean": 2.28, "tensor": [[2.26, 0, -1.28], [0, 2.52, 0], [-1.17, 0, 2.05]]}, {"site": "Te1", "mean": -2.27, "tensor": [[-2.4, 0, 0.2], [0, -2.17, 0], [0.33, 0, -2.25]]}, {"site": "Te2", "mean": -1.5, "tensor": [[-0.66, 0, -0.79], [0, -2.11, 0], [-0.46, 0, -1.74]]}, {"site": "Te3", "mean": -1.86, "tensor": [[-1.66, 0, 0.45], [0, -2.69, 0], [0.51, 0, -1.23]]}], "infrared_active_frequencies_cm-1": [42, 49, 64, 64, 65, 88, 93, 98, 110, 121, 136, 140, 174, 181, 182, 186, 195, 196, 233, 237, 258, 259], "permittivity_that_each_adds": [0.0, 0.01, 0.07, 0.0, 0.0, 0.0, 0.0, 0.0, 0.06, 0.12, 0.0, 0.01, 0.18, 1.92, 0.6, 0.17, 0.54, 0.46, 0.0, 0.06, 0.01, 0.11], "other_optical_frequencies_cm-1": [19, 28, 34, 40, 45, 48, 51, 52, 56, 63, 71, 77, 91, 91, 93, 95, 97, 107, 118, 128, 149, 174, 174, 174, 175, 176, 179, 179, 181, 203, 219, 236, 236, 243, 249], "highest_polar_longitudinal_frequency_cm-1": 266}, "structure": {"cell": {"a": 11.172, "b": 4.126, "c": 13.683}, "sites": [["Sc", "4c", 0.1053, 0.25, 0.1196], ["Ga", "4c", 0.2724, 0.25, 0.7938], ["Te", "4c", 0.0811, 0.25, 0.9031], ["Te", "4c", 0.0866, 0.25, 0.3337], ["Te", "4c", 0.2138, 0.25, 0.6093]], "relaxed_in": "r²SCAN+rVV10", "starting_structure": "a guess, made by putting other elements into another crystal's structure, and relaxing or resizing it with learned potentials"}, "ground_state": {"method": "r²SCAN+rVV10", "program": "dft", "energy_above_hull_meV_per_atom": 0, "magnetic_order": "none"}, "notes_on_the_results": {"notes": ["The least direct gap is only 0.89 eV in r²SCAN+rVV10, whose gaps are usually too narrow, so the electronic permittivity and the figures that grow with it may be too large. In our tests r²SCAN's ε∞ was 7% above measurement in GaAs, but 29% in Cu₂O, whose band edge has d states.", "Of the 4.32 that the ions add to the mean permittivity, 1.92 comes from the vibration at 181 cm⁻¹ (kinetic energy 84% Sc and 15% Te), 0.60 from that at 182 cm⁻¹ (50% Sc, 26% Te and 24% Ga) and 0.54 from that at 195 cm⁻¹ (46% Ga, 33% Te and 21% Sc). The lowest vibration that adds 0.1 or more is at 121 cm⁻¹ (91% Te), and adds 0.12. The polar vibrations' mean frequency, weighted by what each adds and taken over inverse squares, is 180 cm⁻¹. That leaves out those under 110 cm⁻¹, which together add only 0.08.", "The lowest optical vibration's kinetic energy is 74% Te and 19% Ga, and the highest one's 59% Sc, 20% Ga and 20% Te.", "The lowest frequency is too near zero to tell whether the crystal would distort, since for such a vibration a real one under 20 cm⁻¹ can't be told from an imaginary one.", "The structure's symmetry forbids piezoelectricity.", "The remaining notes are on the crystal's structure and ground state.", "The ground state's band edges weren't searched for again with spin–orbit coupling, so its gap with that may be too wide."]}, "run_times": {"this_property": ["r²SCAN+rVV10 finite-difference Γ-point phonons with their ground state (20 atoms, 40 k-points): 5.1 min on 16 vCPUs (Intel Xeon).", "r²SCAN DFPT permittivity and Born charges with their ground state (20 atoms, 40 k-points, 260-point k-mesh for the density and further k-points of its own for the field's response): 20 min on 16 vCPUs (Intel Xeon).", "Together these used 6.8 vCPU-hours."]}}